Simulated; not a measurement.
{"formula": "NpPO4", "space_group": "P2_1/c", "property": "magnetic ground state among collinear orders", "method": {"name": "r²SCAN", "program": "dft", "known_error": "On compounds of Ce, Yb and the actinides in our tests, it told rightly whether a magnet has a net moment or is an antiferromagnet in 29 of 41, and gave moments to 30 of 43 that have no magnetic order."}, "notes": ["The moments are spins alone, and a site's is that within a sphere whose radius is about 0.4 of its atom's shortest bond.", "The values with spin–orbit coupling rest on a further run, with no atom moved and the spins started along c. All the others leave it out. A small change in an actinide's spin doesn't show that the coupling matters little.", "A partly filled 5f shell has several states in r²SCAN, and a calculation can end in one that is up to 0.1 eV per atom above the lowest, with another gap and another ranking of the magnetic orders.", "The moments on neptunium are the spins alone, without the orbital moment, which opposes the spin and is usually as large or larger. The real moments on neptunium, and their order, may be quite different, or they may vanish.", "r²SCAN puts the filled 5f levels of neptunium too high and the empty ones too low, so the real gap may be much wider than r²SCAN's, as it was by 1.5 to 2 eV in our tests of three dioxides.", "With spin–orbit coupling a gap in r²SCAN is usually too narrow, so it needn't be nearer the real one than the gap without."], "caution": "Some of these results are doubtful; see the notes after them.", "structure": {"cell": {"a": 6.468, "b": 7.032, "c": 8.209, "beta": 126.41}, "sites": [["Np", "4e", 0.1826, 0.1645, 0.2834], ["P", "4e", 0.3074, 0.6642, 0.1945], ["O", "4e", 0.1151, 0.6681, 0.6172], ["O", "4e", 0.196, 0.5069, 0.2521], ["O", "4e", 0.3301, 0.6062, 0.0248], ["O", "4e", 0.417, 0.2164, 0.1286]], "relaxed_in": "r²SCAN", "starting_structure": "a guess, made by putting other elements into another crystal's structure, and relaxing or resizing it with learned potentials"}, "values": {"magnetic_order": "antiferromagnetic", "kind_of_order_is_decided_in_this_method": true, "net_moment_μB_per_formula_unit": 0.0, "site_moments_μB": {"Np": [3.52, -3.52]}, "with_spin_orbit": {"sizes_of_spin_moments_μB": {"Np": 3.4}}, "without_it_on_the_same_k_points": {"sizes_of_spin_moments_μB": {"Np": 3.52}}, "list_of_orders": [{"order": "spins opposed in all of the Np–Np pairs at 4.09 Å, all at 4.19 Å, all at 4.28 Å, none at 4.42 Å and none at 5.35 Å", "energy_meV_per_magnetic_atom": -1.6}, {"order": "the ground state's order (spins opposed in all of the Np–Np pairs at 4.09 Å, all at 4.19 Å, none at 4.28 Å, all at 4.42 Å and none at 5.35 Å)", "energy_meV_per_magnetic_atom": -1.6}, {"order": "spins opposed in half of the Np–Np pairs at 4.09 Å, all at 4.19 Å, half at 4.28 Å, all at 4.42 Å and half at 5.35 Å", "energy_meV_per_magnetic_atom": -0.9}, {"order": "spins opposed in all of the Np–Np pairs at 4.09 Å, none at 4.19 Å, none at 4.28 Å, all at 4.42 Å and all at 5.35 Å", "energy_meV_per_magnetic_atom": -0.9}, {"order": "parallel spins", "energy_meV_per_magnetic_atom": 0}]}, "ground_state": {"method": "r²SCAN", "program": "dft", "energy_above_hull_meV_per_atom": 0}, "notes_on_the_results": {"notes": ["By their coarse meshes of k-points, the list's energies can be several meV off.", "Spins are opposed in all of the Np–Np pairs at 4.09 Å and in all at 4.19 Å. The spins form alternating (100) layers, 1.9 to 3.3 Å apart.", "This is the lowest state found from 13 collinear starts. The list's distances and energies, per Np, are from rougher runs with fewer k-points, on the structure relaxed from parallel spins. With the full k-points, and relaxed only where that promised a gain, this state lies 1.6 meV per Np below parallel spins. Relaxing this order promised next to no gain, so its structure is the one to which the parallel start relaxed. The order that is lowest in the list has no final run to set against this one, so the pattern of the opposed spins is in doubt. The list leaves out further states, from −0.7 up."]}}